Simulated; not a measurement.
{"formula": "BaPt4Ge12", "space_group": "Im-3", "property": "surface energy and work function", "of": {"face": "(1 0 0)", "termination": "half a plane of Pt, with 4 Ge at 0.89 Å beneath it as cut"}, "method": {"name": "r²SCAN on a slab", "program": "dft", "known_error": "In our r²SCAN tests, work functions were 0.2 eV too low on average and up to 0.7 (37 faces of 16 crystals), and five elements' mean surface energies within 21% of measurement; compounds' are untested."}, "notes": ["The surface stress is rough: in our test on one face of a metal, it went from 0.8 to 1.9 N/m with the mesh and the thickness.", "The cut leaves half of one plane on each side, and a face that ends in a whole plane can have very different values.", "The cut breaks 15.8 Pt–Ge (2.52 Å) and 5.3 Ba–Ge (3.38 Å) bonds per nm², for the two new faces together.", "The slab is bare and stoichiometric. A learned potential (PET-OMat) chose its cut and starting positions, from which r²SCAN relaxed it. A reconstruction may have been missed, and no other thickness was tried.", "The values leave out spin–orbit coupling."], "caution": "Some of these results are doubtful; see the notes after them.", "values": {"surface_energy_J_per_m2": 0.93, "work_function_eV": 4.39, "tensile_surface_stress_averaged_over_directions_N_per_m": -0.5, "outer_atoms_move_out_from_slab_middle_A": {"Pt": -1.05}}, "structure": {"cell": {"a": 8.717}, "sites": [["Ba", "2a", 0, 0, 0], ["Pt", "8c", 0.25, 0.25, 0.25], ["Ge", "24g", 0, 0.1518, 0.3566]], "relaxed_in": "r²SCAN", "starting_structure": "a calculated one from the Materials Project", "slab": {"atoms": 51, "thickness_A": 13.1, "surface_cell": {"a": 8.72, "b": 8.72, "gamma": 90.0}}}, "ground_state": {"method": "r²SCAN", "program": "dft", "energy_above_hull_meV_per_atom": 11, "magnetic_order": "none"}, "notes_on_the_results": {"notes": ["Relaxing forms new Pt–Ge bonds of 2.48 Å in place of severed ones.", "It moves Pt atoms by up to 2.1 Å, so the values are of a face that has rearranged, and may no longer end as it was cut.", "Another cut of this face gives 0.94 J/m², as the mean of its two sides."]}, "run_times": {"this_property": ["The learned potential PET-OMat, first guess at the structure, which DFT may not use (17 atoms): 16 s on 4 vCPUs (Intel Xeon).", "The learned potential PET-OMat, screening and relaxations of candidate slabs, 3 runs (at most 112 atoms): from 90 s (1 face) to 3.9 min (7 faces) on 16 vCPUs, summing to 7.4 min.", "r²SCAN relaxation in a fixed cell, 7 runs (cell with vacuum): from 69 s (34 atoms, 25 k-points, 5 steps) to 8.2 min (68 atoms, 15 k-points, 8 steps) on 16 vCPUs (Intel Xeon), summing to 25 min.", "r²SCAN single point, 11 runs: from 77 s (17 atoms, 704 k-points) to 6.0 min (68 atoms, 32 k-points, cell with vacuum) on 16 vCPUs (Intel Xeon), summing to 32 min.", "Together these used 17 vCPU-hours.", "These runs were for 7 cuts of its faces together."]}}